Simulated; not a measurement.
{"formula": "YbPd3", "space_group": "Pm-3m", "property": "plasma frequency and Fermi velocity", "method": {"name": "r²SCAN", "program": "The DFT code and BoltzTraP2 26.3.1", "known_error": "In our tests on 28 metals, its plasma frequencies missed the measured ones by 13% in the median and were mostly too high, most of all in the magnets Fe and FeSn, at 1.7 and 2.6 times the measured."}, "notes": ["BoltzTraP2 interpolated the bands from 364 irreducible k-points. The sums over the Fermi surface are at 300 K, without spin–orbit coupling. The plasma frequency is Drude's, unscreened. All electrons are taken to have one mean free path λ, which isn't calculated. Correlations that make electrons heavier are left out.", "These are the figures of the magnetic order that is given, and can change much with that order.", "The remaining notes are on the crystal's structure and ground state.", "r²SCAN binds trivalent Yb too weakly, by about 0.6 eV for each Yb atom beyond its usual error, and divalent YbCl₂ by 0.4, in our tests against measurement. It also puts Yb's filled 4f levels too high, which narrows the gap of a compound of divalent Yb or closes it.", "r²SCAN can give a metal moments that are too large, or that the real one lacks, and can choose the wrong order."], "caution": "The crystal's structure or ground state is in some doubt; see the notes after the results.", "values": {"plasma_frequency_eV": 3.35, "rms_fermi_velocity_1e5_m_per_s": 1.76, "resistivity_times_mean_free_path_1e-16_ohm_m2": 11.9}, "structure": {"cell": {"a": 4.076}, "sites": [["Yb", "1a", 0, 0, 0], ["Pd", "3c", 0, 0.5, 0.5]], "relaxed_in": "r²SCAN", "starting_structure": "a measured one from the Crystallography Open Database"}, "ground_state": {"method": "r²SCAN", "program": "dft", "energy_above_hull_meV_per_atom": 0, "magnetic_order": "antiferromagnetic", "kind_of_order_is_decided_in_this_method": false}, "notes_on_the_results": {"notes": ["On their own k-mesh, these sums have 2.35 states per eV and atom at the Fermi level.", "The remaining notes are on the crystal's structure and ground state.", "The magnetic order is undecided, since the lowest states are too close to rank with confidence."]}, "run_times": {"this_property": ["r²SCAN single point with band energies, 7 runs (8 atoms, 12×12×12 k-mesh, spin-polarised): from 73 s (bands at 72 k-points) to 96 s (bands at 320 k-points) on 16 vCPUs (AMD EPYC), summing to 9.8 min.", "BoltzTraP2, band interpolation and Boltzmann transport, 4 runs (8 atoms, 22 bands): from 10 s (29 irreducible k-points) to 26 s (145 irreducible k-points) on 4 vCPUs (AMD EPYC), summing to 73 s.", "Together these used 2.7 vCPU-hours."]}}